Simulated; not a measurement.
{"formula": "Ba2Au3Ga4Al", "space_group": "P-4m2", "property": "orbital make-up of the electronic states", "method": {"name": "r²SCAN, with Löwdin's projections of the states", "program": "our DFT code", "known_error": "In our tests on 61 crystals, our DFT code and VASP agreed within 0.05 eV on a centre and 1 point on a share nine times in ten, but another choice of orbitals often changes a share by 10 to 60% of itself, and typically moves a centre by 0.1 eV, or by 0.3 for an early metal's d and 0.7 for a metal's p."}, "notes": ["Our DFT code projects the states on free atoms' orbitals, made orthogonal by Löwdin's method, and our own script averages over energy, so counts and shares are approximate.", "A shell's centre is the mean energy of the middle 80% of its filled states, over all its element's atoms, and its marks are the means around their 10% and 90% points. Its count includes its share of the bonds, so a formally empty shell has one too.", "Energies are from the Fermi level, and states are counted down to −12 eV, or −17 for Ba 5p, Ga 4s, Ga 4p and Al 3p. A shell may have gaps between its marks, so its centre is a mean and needn't be a level. Weight in a distant band can pull a mark far out, and the centre too.", "Densities of states are of both spins, and are converged to about 5%, except beside narrow peaks and in dips. Those at the Fermi level are averaged over about 0.1 eV, so beside a steep edge they take in its tail.", "The rest of the states lies in shells that aren't named, such as most elements' outer s, or in no orbital, as between the atoms. Most metals' empty p shells aren't projected on, so their neighbours' counts and shares take in part of that weight.", "The empty d shell of Ba is projected on for the shares, and not for the counts.", "The d shell of Ba is wide enough to take in part of the neighbours' states, so its weight at the Fermi level can be too high.", "These states are calculated without spin–orbit coupling, which would split Au 5d and Ba 5p."], "structure": {"cell": {"a": 4.527, "c": 11.061}, "sites": [["Ba", "2g", 0, 0.5, 0.2529], ["Au", "1a", 0, 0, 0], ["Au", "2g", 0, 0.5, 0.6248], ["Ga", "1c", 0.5, 0.5, 0.5], ["Ga", "1d", 0, 0, 0.5], ["Ga", "2g", 0, 0.5, 0.8691], ["Al", "1b", 0.5, 0.5, 0]], "relaxed_in": "r²SCAN", "starting_structure": "a calculated one from the Alexandria database"}, "values": {"filled_shells": {"Ba 5p": {"electrons_per_atom": 5.9, "centre_eV": -13.38, "lower_mark_eV": -13.5, "upper_mark_eV": -12.2}, "Au 5d": {"electrons_per_atom": 9.6, "centre_eV": -4.91, "lower_mark_eV": -5.9, "upper_mark_eV": -3.7}, "Ga 4s": {"electrons_per_atom": 1.4, "centre_eV": -6.1, "lower_mark_eV": -8.7, "upper_mark_eV": -1.7}, "Ga 4p": {"electrons_per_atom": 2.5, "centre_eV": -2.77, "lower_mark_eV": -7.4, "upper_mark_eV": -0.3}, "Al 3p": {"electrons_per_atom": 2.2, "centre_eV": -3.33, "lower_mark_eV": -8.3, "upper_mark_eV": -0.6}}, "states_at_the_fermi_level_per_eV_per_atom": 0.47, "mean_states_per_eV_per_atom_in_ranges_from_the_fermi_level": {"−1.5 to 0 eV": 0.45, "−0.3 to 0 eV": 0.52, "0 to 0.3 eV": 0.43, "0 to 1.5 eV": 0.35}, "shares_at_the_fermi_level_percent": {"Ga 4p": 50, "Ba 5d": 25, "Au 5d": 7, "Al 3p": 5, "Ga 4s": 4, "the rest": 10}, "states_at_the_fermi_level_per_eV_per_atom_of_its_element": {"Ba 5d": 0.58, "Au 5d": 0.1, "Ga 4s": 0.047, "Ga 4p": 0.58, "Al 3p": 0.24}}, "ground_state": {"method": "r²SCAN", "program": "our DFT code", "energy_above_hull_meV_per_atom": 58, "magnetic_order": "none"}, "notes_on_the_results": {"notes": ["Within 1.5 eV of the Fermi level the density of states, per eV and atom and averaged over about 0.1 eV, is highest (0.60) at −0.50 eV. It stays above half of that from −2.18 to +1.18 eV, which reaches beyond those 1.5 eV. Within 1.5 eV of the Fermi level it is lowest (0.24) at +1.45 eV."]}, "run_times": {"this_property": ["Our DFT code, r²SCAN single point with density of states, 2 runs (10 atoms, 256 k-points, 1,350-point k-mesh for the density of states): 31 to 46 s each on 16 vCPUs (AMD EPYC).", "Of these, the runs added for the analysis of the shells (methods run: r²SCAN) used 12 vCPU-minutes.", "Of these, the runs added for the analysis of the Fermi level (methods run: r²SCAN) used 8.3 vCPU-minutes.", "A calculation may also rest on runs that weren't added for it."]}}